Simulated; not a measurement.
{"material": "amorphous Si₆₄Al₃₆ oxide", "family": "silicate glasses and oxynitrides", "design": {"base": "Si", "second": "Al", "second_percent": 36, "third": null, "third_percent": 0, "fourth": null, "fourth_percent": 0, "nitrogen": 0}, "nominal_atomic_percent": {"Al": 12.77, "O": 64.54, "Si": 22.7}, "method": "One cell of this glass, which learned potentials quenched from the melt and DFT then relaxed. One cell's values scatter about the glass's. Springs kept the hot anions from pairing. So fast a quench leaves more disorder than a real glass has, and the composition may really crystallise or unmix. VASP then calculated the cells in r²SCAN+rVV10 at one k-point, without spin. A cell counts as relaxed if no force is over 0.15 eV/Å. A learned potential proposes how the ions follow a strain or a field, and directions in which it slides are pinned. That can leave one cell's modulus a fifth too high. The moduli are Voigt's averages, an upper bound. Neighbours are counted within 1.32 times the cation's usual distance to its three nearest anions, and their means are over the cations. The mean bond length averages each kind of bond's median. The formation energy is from the elements' crystals and molecules, whose runs had their own cutoff and k-meshes, with no correction. The electrons' responses are plain r²SCAN's. The spectrum is of independent electrons on a finer mesh, with the empty bands raised by HSE06's shift. Tauc's line is fitted where α is 30,000 to 200,000 per cm, and no gap is given where it ends well below the cells' lowest transitions. The index is at 633 nm, from ε∞ in a finite field, with that spectrum's dispersion.", "check_against_measurements": {"summary": "Against measurements on dense films and bulk glasses of oxides and oxynitrides, this method's mean error, and its root-mean-square error in a change, were: density 1% low and 5% (45 cases); Young's modulus 18% low and 21% (29 cases); index 1% high and 3% (34 cases); dielectric constant κ 3% low and 37% (76 cases); Tauc gap 13% low and 23% (31 cases, and 1 with no value). Over amorphous materials of all sorts, they were 1% high and 2% for 50 bond lengths, and 1% high and 13% for 53 coordination numbers. No formation energy or thermal conductivity was compared.", "properties": {"density": {"bar": "met", "least_change_taken_as_resolved": "12%"}, "Young's modulus": {"bar": "missed, with an error in a change of 21% (23% among films), against a bar of 11% and 64% for predicting no change", "least_change_taken_as_resolved": "26%"}, "refractive index": {"bar": "missed, with an error in a change of 4.1% among films, against a bar of 3.5% and 19% for predicting no change", "least_change_taken_as_resolved": "7%"}, "dielectric constant κ": {"bar": "missed, with an error in a change of 37% (45% among films), against a bar of 15% and 90% for predicting no change", "least_change_taken_as_resolved": "57%"}, "Tauc gap": {"bar": "missed, with an error in a change of 23%, against a bar of 9% and 39% for predicting no change", "least_change_taken_as_resolved": "26%"}, "mean bond length": {"bar": "missed, with an error in a change of 2.7% among films, against a bar of 2% and 22% for predicting no change", "least_change_taken_as_resolved": "4%"}, "mean coordination number": {"bar": "missed, with an error in a change of 13% (15% among films), against a bar of 10% and 69% for predicting no change", "least_change_taken_as_resolved": "17%"}}}, "atoms_in_the_cell": {"Al": 12, "O": 62, "Si": 22}, "density_g_per_cm3": 2.424, "youngs_modulus_gpa": 66.008, "mean_coordination": 4.059, "mean_bond_length_angstrom": 1.671, "formation_energy_ev_per_atom": -2.99, "static_dielectric_constant": 5.099, "refractive_index": 1.516, "tauc_gap_ev": 6.484, "bulk_modulus_gpa": 36.507, "shear_modulus_gpa": 27.534, "electronic_dielectric_constant": 2.273, "hse06_gap_between_levels_at_gamma_ev": 5.893, "failures": [], "structure_from_the_learned_potential": {"cubic_cell_side_angstrom": 11.096, "positions_angstrom": {"Al": [[3.284, 9.345, 4.277], [6.851, 3.698, 1.29], [3.115, 8.347, 1.147], [5.229, 6.589, 4.962], [5.479, 2.899, 8.52], [7.413, 9.699, 7.215], [3.371, 1.121, 10.638], [4.537, 5.888, 2.212], [0.801, 7.743, 9.837], [2.945, 9.476, 9.263], [10.809, 4.352, 3.768], [3.957, 1.554, 4.462]], "O": [[4.173, 10.45, 10.115], [6.766, 5.817, 4.73], [6.943, 2.378, 7.316], [0.972, 6.1, 9.281], [6.222, 10.505, 8.216], [1.225, 8.697, 8.373], [7.762, 8.289, 10.679], [2.788, 3.959, 2.472], [2.313, 9.021, 5.65], [8.134, 1.505, 9.48], [4.178, 3.448, 7.579], [2.256, 8.566, 10.682], [5.71, 7.239, 9.245], [3.513, 5.838, 8.714], [8.1, 6.134, 9.375], [5.071, 2.07, 5.648], [4.41, 1.997, 2.874], [2.769, 0.339, 1.016], [7.389, 3.251, 4.835], [2.727, 10.572, 7.907], [4.69, 9.036, 1.426], [5.009, 6.61, 6.65], [3.661, 8.323, 8.021], [2.089, 1.399, 9.503], [7.802, 4.563, 2.581], [2.2, 1.725, 6.819], [0.379, 10.469, 1.294], [9.186, 0.517, 0.508], [3.216, 6.683, 1.514], [4.027, 5.538, 4.009], [1.751, 4.27, 7.37], [2.404, 9.388, 2.658], [3.766, 2.653, 0.292], [6.499, 9.678, 3.199], [7.008, 0.665, 4.91], [6.674, 10.94, 10.79], [7.822, 8.227, 7.972], [0.209, 0.337, 7.967], [10.396, 4.578, 2.036], [9.48, 1.909, 7.045], [8.186, 4.467, 0.241], [4.61, 8.139, 4.056], [5.968, 6.923, 2.355], [8.935, 10.499, 6.986], [4.405, 10.816, 4.492], [9.379, 5.004, 4.569], [6.371, 4.019, 9.537], [6.436, 9.39, 5.792], [1.225, 5.134, 4.214], [1.484, 0.624, 3.409], [10.981, 2.65, 4.037], [5.216, 4.265, 1.68], [9.914, 0.396, 3.038], [8.953, 6.738, 1.347], [2.965, 3.289, 5.07], [1.923, 6.752, 6.842], [9.168, 9.272, 1.604], [10.89, 0.369, 5.418], [7.105, 2.094, 0.867], [10.446, 8.048, 10.691], [8.849, 3.813, 8.693], [5.05, 1.482, 9.439]], "Si": [[5.566, 8.468, 2.614], [7.78, 0.997, 11.004], [7.852, 4.617, 9.668], [2.183, 8.336, 7.084], [2.67, 4.554, 3.987], [3.964, 3.073, 1.78], [7.84, 4.734, 4.323], [10.144, 0.408, 6.845], [7.327, 7.551, 9.292], [9.117, 8.109, 0.472], [4.57, 6.918, 8.142], [9.906, 10.706, 1.628], [1.777, 0.746, 8.079], [2.819, 3.211, 6.792], [11.056, 1.077, 3.989], [1.764, 10.822, 2.044], [5.609, 11.029, 9.562], [6.644, 2.081, 5.633], [9.037, 5.181, 1.557], [6.126, 10.401, 4.62], [8.442, 2.351, 8.153], [1.982, 5.697, 8.11]]}}, "structure_relaxed_by_dft": {"cubic_cell_side_angstrom": 10.982, "positions_angstrom": {"Al": [[3.253, 9.174, 4.206], [6.79, 3.631, 1.242], [3.078, 8.238, 1.106], [5.205, 6.552, 4.957], [5.398, 2.929, 8.462], [7.301, 9.611, 7.094], [3.377, 1.164, 10.485], [4.549, 5.838, 2.177], [0.722, 7.673, 9.758], [2.868, 9.375, 9.14], [10.753, 4.345, 3.787], [3.763, 1.457, 4.363]], "O": [[4.133, 10.324, 9.915], [6.743, 5.838, 4.659], [6.799, 2.394, 7.239], [0.888, 6.01, 9.272], [6.105, 10.579, 7.935], [1.13, 8.57, 8.264], [7.603, 8.162, 10.808], [2.722, 3.949, 2.456], [2.263, 8.807, 5.543], [8.111, 1.502, 9.329], [4.124, 3.454, 7.485], [2.188, 8.487, 10.564], [5.597, 7.149, 9.268], [3.439, 5.725, 8.727], [8.034, 6.13, 9.331], [4.88, 1.948, 5.58], [4.33, 1.971, 2.824], [2.864, 0.341, 0.982], [7.168, 3.234, 4.775], [2.632, 10.408, 7.739], [4.649, 8.952, 1.333], [4.977, 6.476, 6.65], [3.583, 8.19, 7.944], [2.078, 1.366, 9.362], [7.734, 4.47, 2.552], [2.17, 1.672, 6.671], [0.453, 10.444, 1.284], [9.119, 0.473, 0.47], [3.198, 6.588, 1.489], [4.041, 5.503, 3.97], [1.656, 4.129, 7.414], [2.393, 9.262, 2.602], [3.644, 2.721, 0.244], [6.473, 9.599, 3.1], [6.904, 0.632, 4.889], [6.652, 10.761, 10.537], [7.665, 8.301, 8.104], [0.138, 0.373, 7.906], [10.347, 4.43, 2.05], [9.312, 1.87, 6.84], [8.181, 4.391, 0.233], [4.607, 8.025, 3.953], [5.993, 6.856, 2.21], [8.847, 10.317, 6.799], [4.336, 10.638, 4.399], [9.284, 4.893, 4.566], [6.316, 4.012, 9.493], [6.359, 9.183, 5.675], [1.226, 5.244, 4.173], [1.667, 0.664, 3.427], [0.098, 2.683, 4.139], [5.176, 4.213, 1.658], [9.932, 0.556, 2.988], [8.968, 6.644, 1.465], [2.888, 3.335, 5.027], [1.881, 6.582, 6.819], [9.155, 9.205, 1.742], [10.879, 0.304, 5.355], [7.018, 2.024, 0.81], [10.278, 8.037, 10.617], [8.751, 3.824, 8.512], [4.99, 1.511, 9.39]], "Si": [[5.562, 8.385, 2.497], [7.725, 0.95, 10.825], [7.811, 4.6, 9.566], [2.106, 8.179, 7.0], [2.643, 4.589, 3.95], [3.888, 3.068, 1.747], [7.742, 4.676, 4.282], [10.022, 0.377, 6.723], [7.198, 7.517, 9.367], [9.025, 8.035, 0.617], [4.493, 6.798, 8.131], [9.871, 10.649, 1.638], [1.723, 0.722, 7.946], [2.761, 3.177, 6.711], [0.104, 1.121, 3.994], [1.856, 10.736, 2.014], [5.542, 10.932, 9.36], [6.451, 2.045, 5.574], [9.003, 5.073, 1.575], [6.047, 10.254, 4.541], [8.336, 2.353, 7.992], [1.905, 5.567, 8.122]]}}, "run_times": ["melt and quench on the learned potential PET-MAD-S 1.6 (with VASP's single points, to correct its pressure), 4 runs (96 to 104 atoms): 6,552 to 7,646 s each on 4 vCPUs (AMD EPYC).", "r²SCAN+rVV10 relaxation in VASP, 6 runs (96 to 104 atoms): 175 to 389 s each on 16 vCPUs (AMD EPYC, Intel Xeon).", "r²SCAN response to a field in VASP, 4 runs (96 to 104 atoms): 804 to 1,397 s each on 16 vCPUs (AMD EPYC, Intel Xeon).", "r²SCAN response to a field in VASP (again, by damped steps, as the Born charges had missed their sum rule), 3 runs (96 to 104 atoms): 1,145 to 2,626 s each on 16 vCPUs (AMD EPYC).", "r²SCAN+rVV10 force constants in VASP, 4 runs (96 to 104 atoms): 423 to 732 s each on 16 vCPUs (AMD EPYC, Intel Xeon).", "r²SCAN+rVV10 elastic constants in VASP, 6 runs (96 to 104 atoms): 600 to 1,135 s each on 16 vCPUs (AMD EPYC, Intel Xeon).", "HSE06 levels in VASP, 4 runs (96 to 104 atoms): 95 to 136 s each on 16 vCPUs (AMD EPYC).", "r²SCAN optical spectrum in VASP, 4 runs (96 to 104 atoms): 308 to 836 s each on 16 vCPUs (AMD EPYC).", "melt and quench on the learned potential PET-MAD-S 1.6, 2 runs (99 atoms): 3,842 to 4,016 s each on 4 vCPUs (AMD EPYC, Intel Xeon)."]}